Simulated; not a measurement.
{"material": "amorphous SiO₂/largely crystalline HfO₂ with an oxide layer of 75% Na and 25% Tb", "family": "dipole layers between amorphous silica and largely crystalline hafnia", "design": {"dopant": "Na", "codopant": "Tb", "share": 25}, "added_cations_1e14_per_cm2": {"Na": 5.44, "Tb": 1.81}, "method": "Learned potentials made this structure. NEP89 quenched the two films, and PET-MAD relaxed them, and then, with every mass set to 25 u, melted the middle of the stack at 5000 K, held it at 3200 K for 4.5 ps, cooled it to 1400 K in 9 ps and then to 100 K, and relaxed it. r²SCAN in our DFT code at 500 eV (PAW, Γ point, dipole correction) then relaxed it for up to 12 steps, towards 0.12 eV/Å. Atoms tagged 0 stayed where the potentials put them, and those tagged 2 moved as one body. The undoped stacks' and crystalline oxides' values were calculated beforehand in our DFT code, with the same PAW files. A threshold shift is the vacuum step of a blank, which is the same stack with a layer of HfO₂, less this stack's. The learned potential is poor for open 4f shells, so it melted Y in place of Tb, and only the DFT relaxation tells the two apart. There Tb is trivalent, with its 4f electrons held in the core, so their levels are left out of the gap.", "check_against_measurements": "This method missed its check: for six elements, differences between mean shifts were 0.32 V off, where 0.25 was allowed and predicting no change gives 0.44. That supports a large change's direction, and not its size. The other quantities are unchecked. No measured shift was compared for Na. No measured shift was compared for Tb.", "limits": "There is no silicon channel, gate metal or fixed charge, and the layer was put at the interface by hand. The potentials have no explicit long-range electrostatics. PET-MAD's energies favour large dipoles more than r²SCAN's do, so it probably exaggerates differences between layers. The slab's free faces can set its gap. The melt's height is fixed by an assumed volume for each oxide, which the added thickness mostly repeats.", "note": "This is one small glass. Its step scatters from glass to glass by 0.6 to 1.2 V, depending on the layer, so only the mean of many is a prediction. A state's shares are as our DFT code divides it among the atoms, and another division would give other shares.", "caution": "Some of these results are doubtful; see the notes after them.", "zero_of_the_shifts": "The blank only adds HfO₂ to HfO₂, which should shift nothing, yet its vacuum step lies 0.26 ± 0.05 V from that of the stack with no layer, for an unknown cause. So the zero of these shifts is unsure by about that much, and those from the blank were mostly more negative than the measured ones.", "threshold_shift_of_all_cells_V": {"mean": -1.317, "standard_error": 0.083, "cells": 126, "mean_from_the_stack_with_no_layer": -1.059}, "r2SCAN": {"vacuum_step_hafnia_less_silica_eV": -1.014, "slab_gap_eV": 3.656, "highest_filled_state_shares": {"O": 0.94, "Si": 0.04, "Hf": 0.0, "Na": 0.03, "Tb": 0.0}, "lowest_empty_state_shares": {"O": 0.39, "Si": 0.0, "Hf": 0.6, "Na": 0.0, "Tb": 0.0}, "threshold_shift_V": 0.016, "largest_force_left_eV_per_angstrom": 0.093, "dopants": {"Na": {"effective_coordination_number": 3.64, "oxygen_bond_angstrom": 2.33, "share_of_its_oxygens_on_Si": 0.53, "share_of_its_oxygens_on_Hf": 0.58}, "Tb": {"effective_coordination_number": 5.1, "oxygen_bond_angstrom": 2.236, "share_of_its_oxygens_on_Si": 0.2, "share_of_its_oxygens_on_Hf": 0.8}}, "Si_O_Si_bridges": 45, "oxygens_on_one_Si": 7, "O_O_bonds": 0}, "structure_from_the_learned_potentials": {"cell_angstrom": [10.5, 10.5, 29.0], "elements": "O O Si Si Si Si O Si O O O Si O O O O O O O O Si Si Si Si O O O O O O O Si O O O O O O Si O Si O O O Si Si Si Si O O Si Si Si O O O Si O O O O O O Si Si Si O O O O O O Hf O O O Hf O Hf O O Hf Hf O Hf O O O O Hf O Hf Hf O O O O O O O O O O O O O O O O Hf O O Hf Hf O Hf O O O O Hf Hf Hf O Hf Hf Hf Hf O O O O O O Hf O O O O Hf Hf O O Hf O O Na Tb O Na Na Na Na Tb O Na O O", "tags": "01000011111001110101001001000010001001101101101111101111101100010011000011211122222122212221112211222121211111121222211212121221121122211211212111111111111111", "positions_angstrom": [[1.488, 1.186, 7.257], [3.834, 1.594, 10.159], [5.208, 3.607, 6.601], [2.001, 6.512, 8.822], [0.108, 1.765, 7.951], [2.524, 10.424, 7.031], [0.565, 3.982, 11.736], [5.943, 0.24, 14.401], [4.397, 4.413, 10.355], [4.698, 9.557, 10.458], [7.528, 0.147, 13.797], [10.142, 4.735, 8.251], [2.964, 9.984, 8.55], [0.998, 9.602, 10.856], [5.461, 7.422, 12.256], [3.222, 8.674, 12.185], [0.076, 7.246, 5.457], [8.902, 8.482, 12.794], [6.92, 10.474, 6.47], [6.788, 9.477, 11.594], [5.449, 0.636, 6.803], [6.545, 5.991, 6.743], [5.607, 6.266, 13.415], [3.738, 6.014, 6.466], [5.057, 3.62, 8.217], [6.9, 4.384, 10.235], [7.717, 6.801, 5.987], [5.443, 2.107, 6.124], [2.614, 6.814, 5.633], [1.752, 9.341, 6.099], [2.158, 7.226, 10.246], [5.653, 4.68, 9.281], [9.348, 0.839, 7.442], [1.266, 7.563, 7.826], [9.143, 0.264, 11.547], [9.539, 5.99, 7.431], [3.376, 6.123, 8.051], [6.561, 6.81, 14.643], [9.607, 4.494, 11.263], [9.103, 8.836, 6.572], [4.916, 8.997, 12.026], [3.118, 3.073, 12.183], [10.342, 3.314, 7.471], [0.984, 1.415, 12.062], [6.875, 3.853, 11.761], [9.23, 7.217, 6.387], [4.244, 2.904, 11.036], [8.077, 9.842, 12.473], [6.431, 4.971, 12.804], [9.372, 4.407, 9.651], [1.486, 2.885, 12.539], [4.172, 0.146, 9.429], [1.854, 8.308, 11.452], [8.456, 3.518, 11.982], [9.366, 6.039, 11.749], [0.866, 7.569, 12.521], [9.838, 7.166, 12.87], [7.96, 9.428, 8.667], [1.523, 3.103, 14.102], [0.157, 1.419, 9.579], [6.523, 4.466, 6.175], [3.907, 4.44, 6.038], [3.986, 0.092, 6.284], [0.184, 0.513, 10.974], [1.427, 7.761, 6.209], [8.323, 10.082, 7.24], [5.752, 2.642, 11.709], [4.224, 5.696, 13.99], [5.176, 6.732, 6.276], [1.083, 5.178, 8.862], [6.45, 5.825, 8.393], [5.37, 0.556, 8.423], [7.686, 1.566, 19.393], [8.977, 4.67, 16.182], [7.545, 4.249, 21.72], [2.35, 8.095, 19.634], [5.632, 9.851, 17.765], [9.266, 5.601, 19.806], [7.546, 8.03, 23.099], [0.55, 6.783, 21.518], [4.045, 4.255, 21.73], [5.796, 5.366, 22.003], [4.044, 8.033, 23.105], [9.225, 8.144, 19.516], [5.796, 0.121, 22.012], [0.545, 4.254, 21.729], [9.295, 1.484, 23.492], [2.183, 2.841, 19.569], [2.294, 1.489, 23.499], [4.045, 2.785, 23.123], [5.796, 1.486, 23.49], [8.188, 6.525, 15.766], [7.533, 7.009, 19.465], [2.222, 0.364, 19.869], [2.296, 9.181, 23.536], [2.295, 3.933, 23.543], [4.482, 3.321, 18.696], [2.75, 3.729, 16.372], [9.292, 3.929, 23.541], [0.548, 9.508, 21.72], [4.038, 1.536, 21.536], [4.116, 8.424, 17.661], [2.294, 6.739, 23.483], [8.463, 8.23, 16.727], [7.544, 1.531, 21.534], [9.307, 2.828, 19.668], [4.005, 0.561, 17.788], [2.352, 5.633, 19.884], [5.698, 4.3, 15.996], [5.793, 4.56, 17.883], [7.616, 0.185, 17.895], [4.033, 6.784, 21.519], [9.396, 9.47, 18.005], [0.547, 8.031, 23.104], [5.797, 9.177, 23.531], [2.295, 0.127, 22.017], [7.545, 9.504, 21.713], [3.994, 5.762, 17.838], [5.815, 5.718, 19.853], [4.044, 9.508, 21.72], [0.616, 6.984, 19.36], [0.545, 2.784, 23.124], [3.884, 1.651, 19.477], [9.296, 6.734, 23.471], [0.482, 1.707, 19.345], [9.295, 5.365, 22.003], [2.295, 5.371, 22.008], [4.092, 7.077, 19.34], [5.78, 0.678, 19.77], [5.798, 3.931, 23.542], [9.679, 6.56, 14.353], [0.556, 8.283, 17.762], [5.794, 6.737, 23.47], [0.547, 1.536, 21.537], [7.545, 2.782, 23.12], [7.357, 3.184, 18.167], [9.33, 0.305, 19.837], [9.294, 9.174, 23.529], [0.633, 5.563, 17.924], [9.344, 4.31, 18.156], [9.297, 0.121, 22.013], [6.048, 8.32, 19.2], [7.544, 6.778, 21.516], [2.33, 4.324, 18.183], [5.858, 9.904, 15.805], [0.408, 0.414, 17.699], [7.39, 2.868, 15.545], [2.271, 9.572, 18.072], [5.498, 1.772, 14.622], [0.648, 4.932, 15.236], [7.28, 0.56, 9.96], [4.392, 7.009, 15.888], [1.159, 2.007, 15.986], [4.073, 3.571, 14.706], [0.433, 3.101, 17.787], [7.219, 7.875, 9.975], [7.433, 5.944, 17.752], [4.979, 9.984, 13.324]]}, "structure_after_r2SCAN": {"cell_angstrom": [10.5, 10.5, 29.0], "elements": "O O Si Si Si Si O Si O O O Si O O O O O O O O Si Si Si Si O O O O O O O Si O O O O O O Si O Si O O O Si Si Si Si O O Si Si Si O O O Si O O O O O O Si Si Si O O O O O O Hf O O O Hf O Hf O O Hf Hf O Hf O O O O Hf O Hf Hf O O O O O O O O O O O O O O O O Hf O O Hf Hf O Hf O O O O Hf Hf Hf O Hf Hf Hf Hf O O O O O O Hf O O O O Hf Hf O O Hf O O Na Tb O Na Na Na Na Tb O Na O O", "tags": "01000011111001110101001001000010001001101101101111101111101100010011000011211122222122212221112211222121211111121222211212121221121122211211212111111111111111", "positions_angstrom": [[1.488, 1.186, 7.257], [3.82, 1.594, 10.144], [5.208, 3.607, 6.601], [2.001, 6.512, 8.822], [0.108, 1.765, 7.951], [2.524, 10.424, 7.031], [0.582, 3.962, 11.662], [6.013, 0.249, 14.33], [4.402, 4.421, 10.353], [4.731, 9.562, 10.433], [7.593, 0.136, 13.737], [10.142, 4.735, 8.251], [2.964, 9.984, 8.55], [1.032, 9.599, 10.836], [5.487, 7.402, 12.162], [3.262, 8.682, 12.156], [0.076, 7.246, 5.457], [8.946, 8.469, 12.725], [6.92, 10.474, 6.47], [6.824, 9.454, 11.556], [5.449, 0.636, 6.803], [6.545, 5.991, 6.743], [5.621, 6.271, 13.343], [3.738, 6.014, 6.466], [5.057, 3.62, 8.217], [6.905, 4.367, 10.216], [7.717, 6.801, 5.987], [5.443, 2.107, 6.124], [2.614, 6.814, 5.633], [1.752, 9.341, 6.099], [2.182, 7.226, 10.236], [5.653, 4.68, 9.281], [9.348, 0.839, 7.442], [1.266, 7.563, 7.826], [9.172, 0.255, 11.496], [9.539, 5.99, 7.431], [3.376, 6.123, 8.051], [6.587, 6.84, 14.543], [9.616, 4.484, 11.243], [9.103, 8.836, 6.572], [4.965, 8.991, 11.986], [3.125, 3.073, 12.159], [10.342, 3.314, 7.471], [1.015, 1.407, 12.037], [6.884, 3.829, 11.735], [9.23, 7.217, 6.387], [4.25, 2.902, 11.014], [8.121, 9.825, 12.416], [6.426, 4.947, 12.768], [9.36, 4.412, 9.637], [1.492, 2.888, 12.5], [4.172, 0.146, 9.429], [1.891, 8.31, 11.437], [8.467, 3.513, 11.962], [9.4, 6.029, 11.729], [0.911, 7.568, 12.508], [9.883, 7.161, 12.838], [7.96, 9.428, 8.667], [1.497, 3.13, 14.052], [0.176, 1.418, 9.567], [6.523, 4.466, 6.175], [3.907, 4.44, 6.038], [3.986, 0.092, 6.284], [0.214, 0.507, 10.95], [1.427, 7.761, 6.209], [8.323, 10.082, 7.24], [5.76, 2.619, 11.666], [4.23, 5.726, 13.915], [5.176, 6.732, 6.276], [1.083, 5.178, 8.862], [6.45, 5.825, 8.393], [5.37, 0.556, 8.423], [7.742, 1.586, 19.275], [8.998, 4.663, 16.09], [7.602, 4.277, 21.589], [2.405, 8.118, 19.474], [5.696, 9.877, 17.674], [9.313, 5.628, 19.677], [7.602, 8.058, 22.968], [0.607, 6.811, 21.387], [4.102, 4.283, 21.599], [5.852, 5.394, 21.872], [4.1, 8.061, 22.974], [9.272, 8.175, 19.401], [5.852, 0.15, 21.881], [0.602, 4.282, 21.598], [9.352, 1.512, 23.361], [2.236, 2.852, 19.454], [2.351, 1.517, 23.368], [4.102, 2.813, 22.992], [5.852, 1.514, 23.358], [8.192, 6.522, 15.689], [7.589, 7.038, 19.343], [2.279, 0.377, 19.723], [2.352, 9.209, 23.405], [2.352, 3.962, 23.412], [4.525, 3.35, 18.599], [2.809, 3.718, 16.284], [9.348, 3.957, 23.41], [0.605, 9.536, 21.588], [4.094, 1.564, 21.405], [4.199, 8.441, 17.541], [2.35, 6.767, 23.352], [8.474, 8.225, 16.647], [7.6, 1.559, 21.403], [9.363, 2.842, 19.552], [4.078, 0.595, 17.65], [2.404, 5.662, 19.761], [5.769, 4.338, 15.882], [5.834, 4.579, 17.776], [7.677, 0.214, 17.776], [4.09, 6.812, 21.388], [9.443, 9.493, 17.885], [0.604, 8.059, 22.973], [5.854, 9.205, 23.4], [2.352, 0.155, 21.886], [7.602, 9.532, 21.582], [4.044, 5.787, 17.721], [5.873, 5.736, 19.728], [4.1, 9.536, 21.589], [0.667, 7.008, 19.226], [0.602, 2.812, 22.993], [3.937, 1.666, 19.346], [9.353, 6.762, 23.34], [0.538, 1.717, 19.218], [9.352, 5.393, 21.872], [2.352, 5.399, 21.877], [4.154, 7.107, 19.216], [5.835, 0.689, 19.643], [5.855, 3.959, 23.411], [9.723, 6.576, 14.323], [0.587, 8.294, 17.63], [5.85, 6.765, 23.339], [0.604, 1.564, 21.406], [7.602, 2.81, 22.989], [7.394, 3.207, 18.077], [9.389, 0.325, 19.711], [9.351, 9.202, 23.398], [0.685, 5.585, 17.796], [9.397, 4.315, 18.055], [9.353, 0.149, 21.882], [6.101, 8.343, 19.114], [7.6, 6.806, 21.385], [2.39, 4.34, 18.086], [5.934, 9.913, 15.721], [0.444, 0.436, 17.562], [7.451, 2.885, 15.471], [2.326, 9.592, 17.898], [5.595, 1.788, 14.522], [0.683, 4.945, 15.214], [7.253, 0.545, 9.947], [4.41, 7.028, 15.788], [1.173, 2.004, 15.892], [4.128, 3.583, 14.62], [0.486, 3.12, 17.681], [7.278, 7.838, 9.967], [7.453, 5.968, 17.634], [5.027, 9.986, 13.276]]}, "notes_on_the_results": {"known_limit": "Where our DFT code holds a lanthanide's 4f shell in the core, it uses pslibrary's PAW files with an added f projector. That projector was set by agreement with VASP, so a repeat in VASP isn't wholly independent. "}, "run_times": ["melt and quench of 2 cells with the learned potential PET-MAD, 64 runs (158 atoms): 2,491 to 6,196 s each on 4 vCPUs (AMD EPYC, Intel Xeon).", "r²SCAN relaxation in our DFT code, 127 runs (158 atoms): 100 to 1,220 s each on 16 vCPUs (AMD EPYC, Intel Xeon).", "HSE06 single point in our DFT code, 4 runs (158 atoms): 748 to 918 s each on 16 vCPUs (Intel Xeon)."]}